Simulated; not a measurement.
{"formula": "CuNbO3", "space_group": "P2_1/c", "property": "electronic permittivity and Born charges", "method": {"name": "HSE06 perturbation theory, with the ions held, on the structure from r²SCAN", "program": "dft", "known_error": "In our tests of HSE06 on 19 crystals without moments, the electronic permittivity was typically 2% from the measured one, and at worst 35% too low."}, "notes": ["The indices and the reflectance, at normal incidence, hold well below the gap and above the vibrations, and the polarisability is by Clausius and Mossotti's relation. A single permittivity is a mean over directions, and the single index and the reflectance follow from the mean electronic permittivity. The principal indices are listed lowest first, and the birefringence is their spread.", "Tensors have x along a and y in the plane of a and b, and a Born tensor is that of the atom at its site's listed position, with a row for each direction of the field. An element's sites are numbered in the structure's order.", "The structure's stability wasn't tested in HSE06.", "The remaining notes are on the crystal's structure and ground state.", "A real form can lie above another if it is made at high pressure or temperature. DFT can also misrank two forms, as r²SCAN puts rutile above anatase, and hcp Co above bcc.", "r²SCAN binds monovalent Cu in oxides too weakly against divalent Cu and the metal, by about 0.1 eV for each Cu atom in our test against measurement. So it makes Cu₂O unstable against CuO and Cu, though the real one is stable.", "r²SCAN puts Cu's and Ag's filled d levels too high, so such a compound's gap is typically 0.8 to 1.5 eV too narrow, and can close."], "caution": "Some of these results are doubtful; see the notes after them.", "structure": {"cell": {"a": 5.65, "b": 5.115, "c": 7.685, "beta": 95.35}, "sites": [["Cu", "4e", 0.2403, 0.2303, 0.0025], ["Nb", "4e", 0.2584, 0.732, 0.2815], ["O", "4e", 0.0527, 0.0646, 0.8079], ["O", "4e", 0.247, 0.6215, 0.0056], ["O", "4e", 0.437, 0.0549, 0.1917]], "relaxed_in": "r²SCAN", "starting_structure": "a measured one from the Crystallography Open Database"}, "values": {"electronic_permittivity": 6.61, "refractive_index": 2.57, "principal_refractive_indices": [2.496, 2.555, 2.659], "birefringence": 0.163, "reflectance_below_the_gap": 0.194, "electronic_polarisability_Å3_per_formula_unit": 8.6, "electronic_permittivity_tensor": [[6.52, 0, 0.03], [0, 7.07, 0], [0.03, 0, 6.23]], "born_charges_e": [{"site": "Cu", "mean": 0.86, "tensor": [[1.01, 0.04, 0], [-0.03, 0.7, -0.34], [-0.07, -0.28, 0.86]]}, {"site": "Nb", "mean": 7.71, "tensor": [[8.31, 0.59, -0.42], [-0.53, 7.67, -0.84], [-0.34, 0.62, 7.15]]}, {"site": "O1", "mean": -2.88, "tensor": [[-3.92, 2.01, -0.43], [1.97, -3.17, 0.22], [-0.34, 0.42, -1.56]]}, {"site": "O2", "mean": -2.83, "tensor": [[-1.53, -0.09, 0.55], [-0.19, -2.19, 0.79], [0.37, 0.46, -4.77]]}, {"site": "O3", "mean": -2.86, "tensor": [[-3.88, -1.91, 0.3], [-1.6, -3.01, 0.27], [0.38, 0.58, -1.69]]}]}, "ground_state": {"method": "r²SCAN", "program": "dft", "energy_above_hull_meV_per_atom": 73, "magnetic_order": "none"}, "notes_on_the_results": {"notes": ["Where the gap without exact exchange is narrow or closed, as it is here, HSE06's electronic permittivity can be far off.", "The remaining notes are on the crystal's structure and ground state.", "The crystal's relaxation began in space group Pc with 20 atoms in the primitive cell, and ended within 0.03 Å of the higher symmetry of space group P2_1/c.", "Another structure of this formula, a measured one (COD 1530352) in space group C2/m, lies 41 meV per atom below the crystal."]}, "run_times": {"this_property": ["HSE06 single point (20 atoms, 36 k-points): 27 s on 16 vCPUs (AMD EPYC).", "HSE06 DFPT permittivity and Born charges with their ground state (20 atoms, 36 k-points): 25 min on 16 vCPUs (AMD EPYC).", "Together these used 6.9 vCPU-hours."]}}